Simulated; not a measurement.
{"step": "cyclo[C(C)CCC(CC)CHCH]* → cyclo[C(C)CCC(C)CHCH]* + C*", "face": "Ru(10-15)", "about": "Part of a network of reactions for the thermal atomic layer deposition of Ru on itself. The slab was cut from the crystal at rev-vdW-DF2's lattice (a = 2.711, c = 4.276 Å), and is 7.2 Å thick, with its lowest 50% of atoms held. It has narrow (0001) terraces, between steps of both close-packed sorts. In rev-vdW-DF2's tests of this slab with Cl, CO and an adatom, a finer k-mesh than the energies' moved an energy of adsorption by up to 0.01 eV (0.6%), a wider cell (where the site was the same) by 0.01 eV (0.6%), and more held layers by 0.13 eV (7.0%), where the percentages are of those energies' mean size.", "method": "Plane-wave PAW DFT in our DFT code. rev-vdW-DF2 made the structures and vibrations, from starts that learned potentials proposed, and r²SCAN+rVV10, optB88-vdW and RPBE are single points on those structures. optB88-vdW is close kin to rev-vdW-DF2, so their agreement shows little, and RPBE has no dispersion, so it binds large fragments too weakly. A star marks what is adsorbed. Each fragment is alone in its cell on a clean face, where a film that grows is crowded and rough. Energies are electronic, with no zero-point energy unless they say so. The slab is Ru80, with its lowest 40 atoms held, in a cell of 1.35 nm² by 25 Å, with a dipole correction. Its k-mesh is 2×2 shifted for structures and 3×3 for energies, which are extrapolated from a Gaussian smearing of 0.2 eV. Each energy had a search for lower electronic states. rev-vdW-DF2's also tested for a magnet, and the other methods have spin only where it found one. Wavenumbers are with the slab held still, so by the reduced mass the stretch of a bond to one of its atoms is too low, by up to about half where that atom is much the lighter. Reactants and products are each at their lowest found, and apart, from runs that aren't among those timed here. Atoms count as bonded within 1.22 times the sum of their covalent radii plus 0.1 Å, and hollows of different stacking aren't told apart.", "search": "The learned potential PET-MAD began 18 scans and 40 guesses with the bonds half made, and refined the lowest, which it also tried at 24 other places. Another learned potential climbed from 32 copies of the lowest tops. DFT tried 3 of the lowest paths, and a lower one may exist. Moves between sites and conformers are taken to be faster than the step. One calculator jumped between all these structures, which is the likely cause of any warning on its trajectory's energy.", "known_errors": ["Against 15 barriers of small molecules on Ru, Rh, Ir and NiAl, derived from measurements (three are those of functionals that match molecular beams, one of them RPBE), the mean absolute error was 0.41 eV (46% of the mean size) in rev-vdW-DF2, 0.50 (55%) in r²SCAN+rVV10, 0.35 (39%) in optB88-vdW and 0.16 (18%) in RPBE. On average rev-vdW-DF2 put the 7 from the gas 0.56 eV (77%) too low, the 5 splittings on the surface 0.29 eV (31%) too low and the 3 recombinations 0.28 eV (22%) too high. In rev-vdW-DF2, 29 differences between them of over 0.2 eV (0.87 on average) were 58% off, and 86% had the right sign. So rev-vdW-DF2 missed our pass mark (0.2 eV and 25%, with differences under 50% off and 85% right in sign). RPBE met it. Trends between faces are barely tested. No measured case had a halogen, a precursor or a large ligand, or was on Mo or a silicide.", "A random 162 steps were searched again on PET-MAD alone, about three times as hard and from another seed. In rev-vdW-DF2 its top was over 0.1 eV lower (about 14% of a typical barrier) in 24, and that much higher in 11. Only 10 of the lower ones were converged saddles that lead to the products, and those were at most 0.5 eV lower.", "As a test of the program alone, VASP made r²SCAN+rVV10 single points on the same structures for 1099 steps of smaller fragments without spin. Its barriers differed from our DFT code's by a mean 0.004 eV (0.6% of their mean size), and by at most 0.03."], "outcome": "The top is a saddle that was converged on DFT's forces, with a negative curvature along its mode. DFT relaxations from its two sides gave the structures before and after it. Those could stop at 0.05 eV/Å, so either may be a shelf and no true minimum.", "top_above_the_reactants_eV": {"rev-vdW-DF2": 1.59, "r²SCAN+rVV10": 1.73, "optB88-vdW": 1.7, "RPBE": 1.54, "range": "0.19 eV, 12% of their mean size (0.14 eV without RPBE)"}, "reaction_energy_eV": {"rev-vdW-DF2": 0.14, "r²SCAN+rVV10": 0.05, "optB88-vdW": 0.36, "RPBE": 0.16, "range": "0.31 eV, 175% of their mean size (0.31 eV without RPBE)", "signs": "agree"}, "rates": {"about": "By transition-state theory, at kT/h over the highest in free energy of the top and the two sides, with no tunnelling, diffusion or count of equivalent paths. Where two fragments meet, a constant is per site, and is to be multiplied by both coverages. The adsorbate's atoms vibrate harmonically on a rigid slab, with imaginary modes and those under 50 cm⁻¹ raised to that, which understates the entropy of what is loosely bound.", "°C": [200, 300, 400], "forward": {"rev-vdW-DF2_zero_point_change_to_the_top_eV": -0.05, "rev-vdW-DF2_prefactor_over_the_top_at_300_°C_per_s": "6.6e+12", "log10_rate_constant_per_s": {"rev-vdW-DF2": [-3.6, -0.7, 1.4], "r²SCAN+rVV10": [-5.1, -1.9, 0.3], "optB88-vdW": [-4.7, -1.6, 0.6], "RPBE": [-3.1, -0.3, 1.7], "range": [2.0, 1.6, 1.4], "range_without_RPBE": [1.5, 1.2, 1.1]}}, "backward": {"rev-vdW-DF2_zero_point_change_to_the_top_eV": 0.05, "rev-vdW-DF2_prefactor_over_the_top_at_300_°C_per_s": "4.1e+12", "log10_rate_constant_per_s": {"rev-vdW-DF2": [-3.3, -0.6, 1.4], "r²SCAN+rVV10": [-5.8, -2.6, -0.4], "optB88-vdW": [-2.1, 0.4, 2.2], "RPBE": [-2.7, 0.0, 1.9], "range": [3.7, 3.0, 2.6], "range_without_RPBE": [3.7, 3.0, 2.6]}}}, "in_rev-vdW-DF2": {"apart": {"cyclo[C(C)CCC(CC)CHCH]*": "C to 3 Ru; C to 2 Ru (×4); C to 1 Ru (×3)", "C*": "C to 5 Ru", "cyclo[C(C)CCC(C)CHCH]*": "C to 4 Ru (×2); C to 2 Ru (×4); C to 1 Ru (×2)"}, "along_the_path": {"before": {"eV_against_the_top_on_the_structures_mesh": -1.17, "parting_C1–C2_Å": 1.38, "bonded": "C to 3 Ru (×2); C to 2 Ru (×3); C to 1 Ru (×4)"}, "top": {"eV_against_the_top_on_the_structures_mesh": 0.0, "parting_C1–C2_Å": 2.0, "bonded": "C to 4 Ru; C to 2 Ru (×3); C to 1 Ru (×4); C to 3 Ru"}, "after": {"eV_against_the_top_on_the_structures_mesh": -0.31, "parting_C1–C2_Å": 2.57, "bonded": "C to 4 Ru; C to 2 Ru (×3); C to 1 Ru (×4); C to 3 Ru"}}, "at_the_top": {"bonds_to_the_slab_Å": {"C1–Ru(s)": [1.94, 2.0, 2.09, 2.14], "C2–Ru(s)": [1.96, 2.03], "C3–Ru(s)": [2.13], "C4–Ru(s)": [2.03, 2.43], "C5–Ru(s)": [2.02, 2.34], "C6–Ru(s)": [2.14], "C7–Ru(s)": [1.98, 2.09, 2.1], "C8–Ru(s)": [2.29], "C10–Ru(s)": [2.34]}, "own_bonds_Å": {"C2–C3": 1.45, "C3–C4": 1.47, "C4–C5": 1.41, "C5–C6": 1.46, "C6–C7": 1.45, "C6–C8": 1.44, "C3–C10": 1.45, "C8–C10": 1.45}, "bader_charge_e": -2.04, "bader_charges_e": {"C1": -0.6, "C2": -0.36, "C3": -0.04, "C4": -0.23, "C5": -0.25, "C6": -0.05, "C7": -0.48, "C8": -0.09, "C10": -0.08}, "work_function_eV": {"clean": 4.87, "with_it": 4.7}, "d_band_centre_of_the_bonded_atoms_when_clean_eV": -1.52, "largest_move_of_a_slab_atom_Å": 0.22, "wavenumbers_cm-1": "363i 217 221 226 278 294 368 407 422 438 460 493 519 594 604 626 642 663 747 818 855 864 976 1031 1169 1183 1199 1231 1300 1358 1369 3078 3094", "structure_Å": "C1 0.00 0.00 -0.05; C2 1.16 -1.13 1.13; C3 0.71 -2.47 1.44; C4 -0.21 -3.24 0.60; C5 -0.09 -4.64 0.53; C6 0.92 -5.41 1.26; C7 1.38 -6.62 0.59; C8 1.78 -4.67 2.15; H9 2.42 -5.18 2.87; C10 1.68 -3.23 2.21; H11 2.27 -2.71 2.97; Ru(s) 0.29 1.47 -1.58; Ru(s) 0.63 -1.21 -1.63; Ru(s) -1.79 -0.10 -0.79; Ru(s) 1.95 0.40 0.19; Ru(s) 2.40 -2.40 0.14; Ru(s) 0.85 -3.89 -1.48; Ru(s) -1.54 -2.78 -0.86; Ru(s) -1.25 -5.52 -0.88; Ru(s) 2.67 -5.06 0.08; Ru(s) 1.16 -6.62 -1.50; Ru(s) 2.87 -7.82 0.09"}}, "run_times": ["a search for a fragment's poses with the learned potential PET-MAD (91 atoms): 771 s on 16 vCPUs (AMD EPYC).", "a search for a step's saddles with the learned potential PET-MAD (91 atoms): 430 s on 16 vCPUs (AMD EPYC).", "rev-vdW-DF2 search for a saddle and its ends in our DFT code, with the learned potential PET-MAD choosing the steps (91 atoms): 897 s on 16 vCPUs (AMD EPYC).", "rev-vdW-DF2 relaxation of a slab in our DFT code (80 atoms): 45 s on 16 vCPUs (AMD EPYC).", "rev-vdW-DF2 single point on a slab in our DFT code, with a search for lower electronic states, 3 runs (80 to 91 atoms): 31 to 441 s each on 16 vCPUs (AMD EPYC).", "r²SCAN+rVV10 single point on a slab in our DFT code, with a search for lower electronic states, 2 runs (80 to 91 atoms): 170 to 243 s each on 16 vCPUs (AMD EPYC).", "optB88-vdW single point on a slab in our DFT code, with a search for lower electronic states, 2 runs (80 to 91 atoms): 45 to 232 s each on 16 vCPUs (AMD EPYC, Intel Xeon).", "RPBE single point on a slab in our DFT code, with a search for lower electronic states, 2 runs (80 to 91 atoms): 39 to 112 s each on 16 vCPUs (AMD EPYC, Intel Xeon).", "searches for saddles and their ends with a learned potential, and not DFT (91 atoms): 18 s on one shared H100.", "rev-vdW-DF2 force constants of an adsorbate by finite differences in our DFT code, 2 runs (91 atoms): 1,546 to 1,962 s each on 16 vCPUs (Intel Xeon)."]}